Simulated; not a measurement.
{"formula": "AgIn8Ga2", "space_group": "Immm", "property": "relaxed structure and formation energy", "method": {"name": "r²SCAN", "program": "dft", "known_error": "On alloys and other crystals with few anions or none in our tests, it missed measured formation enthalpies by 0.05 eV per atom and volumes by 1.5% on average. Its competing phases and elements may have used any of our builds. Put on one zero, their energies agreed within 0.13 meV per atom in nine of ten, but about one magnetic run in fifty ended in another state."}, "notes": ["The hull is built from a list of measured and predicted phases of these elements, in the same method. Most of those were relaxed by a learned potential and then loosely by DFT, which in a few left the potential's cell as it was.", "In our tests the cohesive energies of 22 transition metals missed by 0.4 eV per atom on average, and a compound carries its elements' errors in proportion.", "The states at the Fermi level are averaged over about 0.1 eV.", "A label such as In1 counts that element's sites, in the structure's order.", "The formation energy is relative to fcc Ag, tetragonal In and α-Ga.", "Our list of phases has no other structure of this formula, so none was compared."], "structure": {"cell": {"a": 4.527, "b": 8.701, "c": 13.547}, "sites": [["Ag", "2a", 0, 0, 0], ["In", "4h", 0, 0.1871, 0.5], ["In", "4j", 0.5, 0, 0.1412], ["In", "8l", 0, 0.2698, 0.1597], ["Ga", "4i", 0, 0, 0.3108]], "relaxed_in": "r²SCAN", "before_relaxation": {"source": "a calculated one from the Alexandria database", "space_group": "Immm", "cell": {"a": 4.69, "b": 8.803, "c": 13.399}, "sites": [["Ag", "2a", 0, 0, 0], ["In", "4h", 0, 0.1845, 0.5], ["In", "4j", 0.5, 0, 0.1384], ["In", "8l", 0, 0.2745, 0.1583], ["Ga", "4i", 0, 0, 0.3041]]}}, "values": {"formation_energy_eV_per_atom": 0.057, "energy_above_hull_meV_per_atom": 86, "cohesive_energy_eV_per_atom": 2.46, "band_gap_eV": 0.0, "states_at_fermi_level_per_eV_per_atom": 0.42, "unenhanced_sommerfeld_coefficient_mJ_per_K2_per_mol_of_atoms": 0.98, "density_g_per_cm3": 7.26, "volume_Å3_per_atom": 24.26, "magnetic_order": "none", "dimensions_of_bonding": 3, "is_polar": false, "nearest_neighbours_Å": {"Ag–In": 2.96, "In–Ga": 3.04}, "neighbours": {"Ag": "12 In (4 at 2.96, 4 at 3.19 and 4 at 3.54 Å) [distorted cuboctahedron]", "In1": "2 Ga at 3.04 Å, 7 In (4 at 3.15, 1 at 3.26 and 2 at 3.33 Å) and 2 Ag at 3.54 Å", "In2": "2 Ag at 2.96 Å, 2 Ga at 3.23 Å and 8 In (4 at 3.27, 2 at 3.33 and 2 at 3.36 Å)", "In3": "3 Ga (2 at 3.05 and 1 at 3.11 Å), 7 In at 3.15 to 3.36 Å and 1 Ag at 3.19 Å", "Ga": "10 In at 3.04 to 3.23 Å"}, "lowest_mixture_of_other_formulas": [{"formula": "In", "space_group": "Cmce", "share_of_atoms": 0.545, "formation_energy_eV_per_atom": -0.019, "lies_below_the_elements_reference": true, "structure_is_by_analogy": true}, {"formula": "AgIn2", "space_group": "Fm-3m", "share_of_atoms": 0.273, "formation_energy_eV_per_atom": -0.066, "structure_is_by_analogy": true}, {"formula": "Ga", "share_of_atoms": 0.182}], "energy_above_that_mixture_meV_per_atom": 86}, "notes_on_the_results": {"notes": ["DFT reaches this structure both by itself and after a learned potential has taken the relaxation's first steps. No distortion of lower symmetry was looked for, except any that an order of spins or orbitals brings, so the crystal may be unstable against one.", "The AgIn₂ in the mixture lies 19 meV per atom below a measured form, which is in space group I4/mcm (COD 1509415).", "No moments survive from a start with parallel spins."]}, "run_times": {"relaxation_and_ground_state": ["The learned potential PET-MAD, first guess at the structure, which DFT may not use (11 atoms): 13 s on 4 vCPUs (AMD EPYC).", "r²SCAN single point, 4 runs (11 atoms): from 11 s (135 k-points, light settings) to 19 s (135 k-points, spin-polarised, light settings) on 4 vCPUs (AMD EPYC), summing to 60 s.", "r²SCAN relaxation, 2 runs (11 atoms): 24 s (144 k-points, 15 steps) and 24 s (384 k-points, 7 steps) on 16 vCPUs (AMD EPYC).", "r²SCAN relaxation, 2 runs (11 atoms, 48 k-points): 17 s (4 steps) and 22 s (6 steps) on 4 vCPUs (AMD EPYC).", "r²SCAN single point with band energies (11 atoms, 189 k-points, bands at 135 k-points): 17 s on 16 vCPUs (AMD EPYC).", "Together these used 25 vCPU-minutes."]}}